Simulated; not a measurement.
{"formula": "Tl3Y2SbS6", "space_group": "C2/m", "property": "effective masses", "method": {"name": "r²SCAN+rVV10 without spin–orbit coupling or phonons, as the bare bands' conductivity masses, averaged over each edge's carriers at 300 K", "program": "The DFT code and BoltzTraP2 26.3.1", "known_error": "In our tests against HSE06 with spin–orbit coupling, r²SCAN's mean masses were 8% off for the electrons of 12 semiconductors and 13% off for the holes of nine, which were mostly too light."}, "notes": ["A carrier's mass is the harmonic mean over directions.", "The distance to the next band is the least at one k-point, among the states within 0.1 eV of the edge.", "Spin–orbit coupling on its heavy atoms can change the masses markedly.", "Coordinates of k are in the reciprocal axes of the conventional cell.", "The remaining notes are on the crystal's structure and ground state.", "Without spin–orbit coupling, a narrow gap in r²SCAN+rVV10 of a compound of Sb, Te, Hg or Tl can be too wide as well as too narrow.", "With spin–orbit coupling a gap in r²SCAN+rVV10 is usually too narrow, so it needn't be nearer the real one than the gap without."], "values": {"electron_mass_mₑ": 0.26, "electron_masses_by_direction_mₑ": {"at 5° from [10−1]": 0.15, "along [101]": 0.41, "along b": 0.48}, "electron_density_of_states_mass_mₑ": 0.33, "effective_density_of_conduction_states_at_300_K_per_cm3": 4.8e+18, "conduction_bottom_at": "zone-boundary point k = (0, 1, 0)", "distance_to_the_next_conduction_band_eV": 0.99, "hole_mass_mₑ": 0.55, "hole_masses_by_direction_mₑ": {"at 7° from c": 0.41, "at 7° from the normal to the bc plane": 0.65, "along b": 0.66}, "hole_density_of_states_mass_mₑ": 0.55, "effective_density_of_valence_states_at_300_K_per_cm3": 1e+19, "valence_top_at": "zone-boundary point k = (0, 0, 0.5)", "distance_to_the_next_valence_band_eV": 0.53}, "structure": {"cell": {"a": 6.931, "b": 12.012, "c": 7.76, "beta": 107.34}, "sites": [["Tl", "2a", 0, 0, 0], ["Tl", "4g", 0, 0.3324, 0], ["Y", "4h", 0, 0.1666, 0.5], ["Sb", "2d", 0, 0.5, 0.5], ["S", "4i", 0.2334, 0, 0.7018], ["S", "8j", 0.2338, 0.333, 0.7004]], "relaxed_in": "r²SCAN+rVV10", "starting_structure": "a calculated one from the Alexandria database"}, "ground_state": {"method": "r²SCAN+rVV10", "program": "dft", "energy_above_hull_meV_per_atom": 11, "magnetic_order": "none"}, "run_times": {"this_property": ["r²SCAN+rVV10 single point with band energies, 6 runs (12 atoms, 40 k-points): from 5 s (bands at 55 k-points) to 26 s (bands at 320 k-points) on 16 vCPUs, summing to 1.7 min.", "BoltzTraP2, band interpolation and Boltzmann transport (12 atoms, 3 bands, 692 irreducible k-points): 23 s on 4 vCPUs (AMD EPYC).", "Together these used 29 vCPU-minutes."]}}